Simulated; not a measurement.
{"formula": "La3RuPd2", "space_group": "Cmmm", "property": "Mössbauer parameters", "of": {"nucleus": "99Ru"}, "method": {"name": "r²SCAN", "program": "dft", "known_error": "In our tests its isomer shifts missed 11 measured ones by 0.06 mm/s on average, of a range of 1.9."}, "notes": ["The parameters are for atoms at rest. Velocities are for the γ ray of 89.4 keV. The coupling is eQVzz, for the excited level's tabulated quadrupole moment Q of +231 mb (Stone, IAEA, INDC(NDS)-0833, 2021).", "The isomer shift is against Ru metal, from the density at the nucleus by a straight line that is fitted to the measured shifts of 11 sites. Four of those are complex ions, which we calculated in salts of our own choice. We haven't compared this nucleus's calculated couplings with measured ones."], "caution": "Some of these results are doubtful; see the notes after them.", "values": {"sites": {"Ru": {"isomer_shift_mm_per_s": 0.05, "quadrupole_coupling_mm_per_s": -0.16, "Vzz_1e21_V_per_m2": -2.04, "asymmetry": 0.71, "Vzz_axis": "along a"}}}, "structure": {"cell": {"a": 5.15, "b": 15.209, "c": 7.31}, "sites": [["La", "4k", 0, 0, 0.24], ["La", "8n", 0, 0.3294, 0.2393], ["Ru", "4i", 0, 0.1707, 0], ["Pd", "2b", 0.5, 0, 0], ["Pd", "2c", 0.5, 0, 0.5], ["Pd", "4j", 0, 0.1607, 0.5]], "relaxed_in": "r²SCAN", "starting_structure": "a calculated one from the Alexandria database"}, "ground_state": {"method": "r²SCAN", "program": "dft", "energy_above_hull_meV_per_atom": 69, "magnetic_order": "none"}, "notes_on_the_results": {"notes": ["At Ru, a coarser mesh of k-points changes the quadrupole coupling by 0.02 mm/s.", "By Löwdin's projections, Ru's d orbitals hold 7.51 electrons, and dxy + dx²−y² − (dxz + dyz)/2 − dz² is +0.02, with z along the axis of Vzz. These counts move charge from anions to cations, so they compare only between sites with like neighbours, and to about 0.03 electron. A positive imbalance makes Vzz more positive, but uneven p orbitals, which aren't counted, often outweigh it."]}, "run_times": {"this_property": ["r²SCAN single point with electric field gradients, 2 runs (12 atoms): 19 s (320 k-points) and 31 s (648 k-points) on 16 vCPUs (Intel Xeon).", "r²SCAN single point (12 atoms, 320 k-points): 26 s on 16 vCPUs (Intel Xeon).", "Together these used 20 vCPU-minutes."]}}